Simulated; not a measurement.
{"series": "The ions of NbF₅₋ₙClₙ, in the gas", "what_changes": "the number of F ligands that Cl replaces, n", "about": "These values are gathered from the members' own records, and the series may have further members that aren't given here. A pair of members is compared in the methods that have both. The methods disagree on it if two put it in opposite orders, each by more than any stated margin, and it's otherwise too close to tell if one is within that margin. Signs are counted likewise. A percentage is null where the mean size is within the margin. Agreement between methods doesn't show that they're right.", "quantities": [{"quantity": "the vertical ionisation energy, in eV", "methods_and_checks": ["Single points in PySCF, in a triple-zeta basis with diffuse functions (quadruple zeta for CCSD(T)), on ωB97X-D3(BJ) structures, with a shared spin–orbit shift and, unless the value is vertical, zero-point energy. A member may never have been made. The check that follows covers only the members that are marked as within it. On 24 measured vertical ionisation energies of transition metals' compounds (d⁰ and d¹⁰ halides and oxides, metallocenes and two carbonyls), ωB97M-V is off by a mean of 0.22 eV (2.3%), which passes the limit of 5% that was set beforehand, as do its trends."], "members": [{"member": "NbF5", "ωB97M-V": 15.08, "PBE0-D3(BJ)": 14.58, "r²SCAN-D4": 13.97, "B2GP-PLYP-D3(BJ)": 15.28, "CCSD(T)": 15.27}, {"member": "NbF4Cl", "ωB97M-V": 13.01, "PBE0-D3(BJ)": 12.89, "r²SCAN-D4": 12.69, "B2GP-PLYP-D3(BJ)": 12.97, "CCSD(T)": 13.04}, {"member": "NbF3Cl2", "ωB97M-V": 12.62, "PBE0-D3(BJ)": 12.28, "r²SCAN-D4": 11.95, "B2GP-PLYP-D3(BJ)": 12.56, "CCSD(T)": 12.63}, {"member": "NbF2Cl3", "ωB97M-V": 12.37, "PBE0-D3(BJ)": 11.99, "r²SCAN-D4": 11.6, "B2GP-PLYP-D3(BJ)": 12.29, "CCSD(T)": 12.35}, {"member": "NbFCl4", "ωB97M-V": 11.48, "PBE0-D3(BJ)": 11.18, "r²SCAN-D4": 10.95, "B2GP-PLYP-D3(BJ)": 11.39, "CCSD(T)": 11.46}, {"member": "NbCl5", "ωB97M-V": 11.31, "PBE0-D3(BJ)": 10.88, "r²SCAN-D4": 10.58, "B2GP-PLYP-D3(BJ)": 11.2, "CCSD(T)": 11.23}], "agreement": {"margin": 0.05, "all methods": {"on_each_member's_sign": {"agree": 6, "disagree": 0}, "on_each_pair's_order": {"agree": 15, "disagree": 0}}, "PBE0-D3(BJ) against ωB97M-V": {"on_each_member's_sign": {"agree": 6, "disagree": 0}, "on_each_pair's_order": {"agree": 15, "disagree": 0}, "mean_difference": -0.345, "mean_absolute_difference_as_percent_of_the_mean_size": 2.7, "mean_absolute_difference_in_changes_between_members_as_percent_of_their_mean_size": 9.8}, "r²SCAN-D4 against ωB97M-V": {"on_each_member's_sign": {"agree": 6, "disagree": 0}, "on_each_pair's_order": {"agree": 15, "disagree": 0}, "mean_difference": -0.688, "mean_absolute_difference_as_percent_of_the_mean_size": 5.4, "mean_absolute_difference_in_changes_between_members_as_percent_of_their_mean_size": 20.0}, "B2GP-PLYP-D3(BJ) against ωB97M-V": {"on_each_member's_sign": {"agree": 6, "disagree": 0}, "on_each_pair's_order": {"agree": 15, "disagree": 0}, "mean_difference": -0.03, "mean_absolute_difference_as_percent_of_the_mean_size": 0.8, "mean_absolute_difference_in_changes_between_members_as_percent_of_their_mean_size": 7.3}, "CCSD(T) against ωB97M-V": {"on_each_member's_sign": {"agree": 6, "disagree": 0}, "on_each_pair's_order": {"agree": 15, "disagree": 0}, "mean_difference": 0.0183, "mean_absolute_difference_as_percent_of_the_mean_size": 0.5, "mean_absolute_difference_in_changes_between_members_as_percent_of_their_mean_size": 6.5}}}, {"quantity": "the adiabatic ionisation energy, in eV", "methods_and_checks": ["Single points in PySCF, in a triple-zeta basis with diffuse functions (quadruple zeta for CCSD(T)), on ωB97X-D3(BJ) structures, with a shared spin–orbit shift and, unless the value is vertical, zero-point energy. A member may never have been made. Each ion has the lowest form that any start reached. Other isomers weren't searched for, and may lie lower. The check that follows covers only the members that are marked as within it. On 23 measured adiabatic ionisation energies of transition metals' compounds (small oxides, carbonyls, Cp compounds and three monofluorides), ωB97M-V is off by a mean of 0.22 eV (2.9%), which passes the limit of 5% that was set beforehand, as do its trends."], "members": [{"member": "NbF5", "ωB97M-V": 13.22, "PBE0-D3(BJ)": 13.14, "r²SCAN-D4": 13.21, "B2GP-PLYP-D3(BJ)": 13.23, "CCSD(T)": 13.28}, {"member": "NbF4Cl", "ωB97M-V": 11.22, "PBE0-D3(BJ)": 11.22, "r²SCAN-D4": 11.26, "B2GP-PLYP-D3(BJ)": 11.22, "CCSD(T)": 11.25}, {"member": "NbF3Cl2", "ωB97M-V": 10.9, "PBE0-D3(BJ)": 10.75, "r²SCAN-D4": 10.73, "B2GP-PLYP-D3(BJ)": 10.92, "CCSD(T)": 10.99}, {"member": "NbF2Cl3", "ωB97M-V": 10.67, "PBE0-D3(BJ)": 10.5, "r²SCAN-D4": 10.49, "B2GP-PLYP-D3(BJ)": 10.66, "CCSD(T)": 10.74}, {"member": "NbFCl4", "ωB97M-V": 10.41, "PBE0-D3(BJ)": 10.25, "r²SCAN-D4": 10.23, "B2GP-PLYP-D3(BJ)": 10.39, "CCSD(T)": 10.46}, {"member": "NbCl5", "ωB97M-V": 10.2, "PBE0-D3(BJ)": 10.04, "r²SCAN-D4": 10.01, "B2GP-PLYP-D3(BJ)": 10.15, "CCSD(T)": 10.22}], "agreement": {"margin": 0.05, "all methods": {"on_each_member's_sign": {"agree": 6, "disagree": 0}, "on_each_pair's_order": {"agree": 15, "disagree": 0}}, "PBE0-D3(BJ) against ωB97M-V": {"on_each_member's_sign": {"agree": 6, "disagree": 0}, "on_each_pair's_order": {"agree": 15, "disagree": 0}, "mean_difference": -0.12, "mean_absolute_difference_as_percent_of_the_mean_size": 1.1, "mean_absolute_difference_in_changes_between_members_as_percent_of_their_mean_size": 6.2}, "r²SCAN-D4 against ωB97M-V": {"on_each_member's_sign": {"agree": 6, "disagree": 0}, "on_each_pair's_order": {"agree": 15, "disagree": 0}, "mean_difference": -0.115, "mean_absolute_difference_as_percent_of_the_mean_size": 1.2, "mean_absolute_difference_in_changes_between_members_as_percent_of_their_mean_size": 9.4}, "B2GP-PLYP-D3(BJ) against ωB97M-V": {"on_each_member's_sign": {"agree": 6, "disagree": 0}, "on_each_pair's_order": {"agree": 15, "disagree": 0}, "mean_difference": -0.00833, "mean_absolute_difference_as_percent_of_the_mean_size": 0.2, "mean_absolute_difference_in_changes_between_members_as_percent_of_their_mean_size": 2.5}, "CCSD(T) against ωB97M-V": {"on_each_member's_sign": {"agree": 6, "disagree": 0}, "on_each_pair's_order": {"agree": 15, "disagree": 0}, "mean_difference": 0.0533, "mean_absolute_difference_as_percent_of_the_mean_size": 0.5, "mean_absolute_difference_in_changes_between_members_as_percent_of_their_mean_size": 2.7}}}, {"quantity": "the adiabatic electron affinity, in eV", "methods_and_checks": ["Single points in PySCF, in a triple-zeta basis with diffuse functions (quadruple zeta for CCSD(T)), on ωB97X-D3(BJ) structures, with a shared spin–orbit shift and, unless the value is vertical, zero-point energy. A member may never have been made. Each ion has the lowest form that any start reached. Other isomers weren't searched for, and may lie lower. The check that follows covers only the members that are marked as within it. On 36 measured adiabatic electron affinities of transition metals' compounds (mostly oxides and carbonyls, with only two halides), ωB97M-V is off by a mean of 0.20 eV (9.8%), which passes the limit of 12% that was set beforehand, as do its trends."], "members": [{"member": "NbF5", "ωB97M-V": 1.96, "PBE0-D3(BJ)": 1.8, "r²SCAN-D4": 1.54, "B2GP-PLYP-D3(BJ)": 1.85, "CCSD(T)": 1.9}, {"member": "NbF4Cl", "ωB97M-V": 2.47, "PBE0-D3(BJ)": 2.3, "r²SCAN-D4": 2.04, "B2GP-PLYP-D3(BJ)": 2.31, "CCSD(T)": 2.38}, {"member": "NbF3Cl2", "ωB97M-V": 2.9, "PBE0-D3(BJ)": 2.71, "r²SCAN-D4": 2.46, "B2GP-PLYP-D3(BJ)": 2.69, "CCSD(T)": 2.78}, {"member": "NbF2Cl3", "ωB97M-V": 3.23, "PBE0-D3(BJ)": 3.01, "r²SCAN-D4": 2.77, "B2GP-PLYP-D3(BJ)": 2.96, "CCSD(T)": 3.08}, {"member": "NbFCl4", "ωB97M-V": 3.39, "PBE0-D3(BJ)": 3.15, "r²SCAN-D4": 2.93, "B2GP-PLYP-D3(BJ)": 3.08, "CCSD(T)": 3.22}, {"member": "NbCl5", "ωB97M-V": 3.42, "PBE0-D3(BJ)": 3.15, "r²SCAN-D4": 2.95, "B2GP-PLYP-D3(BJ)": 3.07, "CCSD(T)": 3.22}], "agreement": {"margin": 0.05, "all methods": {"on_each_member's_sign": {"agree": 6, "disagree": 0}, "on_each_pair's_order": {"agree": 14, "disagree": 0, "too_close_to_tell": 1}}, "PBE0-D3(BJ) against ωB97M-V": {"on_each_member's_sign": {"agree": 6, "disagree": 0}, "on_each_pair's_order": {"agree": 14, "disagree": 0, "too_close_to_tell": 1}, "mean_difference": -0.208, "mean_absolute_difference_as_percent_of_the_mean_size": 7.2, "mean_absolute_difference_in_changes_between_members_as_percent_of_their_mean_size": 7.6}, "r²SCAN-D4 against ωB97M-V": {"on_each_member's_sign": {"agree": 6, "disagree": 0}, "on_each_pair's_order": {"agree": 14, "disagree": 0, "too_close_to_tell": 1}, "mean_difference": -0.447, "mean_absolute_difference_as_percent_of_the_mean_size": 15.4, "mean_absolute_difference_in_changes_between_members_as_percent_of_their_mean_size": 3.5}, "B2GP-PLYP-D3(BJ) against ωB97M-V": {"on_each_member's_sign": {"agree": 6, "disagree": 0}, "on_each_pair's_order": {"agree": 14, "disagree": 0, "too_close_to_tell": 1}, "mean_difference": -0.235, "mean_absolute_difference_as_percent_of_the_mean_size": 8.1, "mean_absolute_difference_in_changes_between_members_as_percent_of_their_mean_size": 16.5}, "CCSD(T) against ωB97M-V": {"on_each_member's_sign": {"agree": 6, "disagree": 0}, "on_each_pair's_order": {"agree": 14, "disagree": 0, "too_close_to_tell": 1}, "mean_difference": -0.132, "mean_absolute_difference_as_percent_of_the_mean_size": 4.5, "mean_absolute_difference_in_changes_between_members_as_percent_of_their_mean_size": 9.3}}}, {"quantity": "the peak of the total cross section for ionisation by electrons, in Å²", "methods_and_checks": ["The binary-encounter-Bethe (BEB) model, on PySCF's Hartree–Fock orbitals with its threshold moved to DFT's ionisation energy, or on G₀W₀'s levels from ωB97X-D3(BJ). Both have core potentials beyond Ne. On 1 measured peak cross section of a transition metal's compound, BEB on Hartree–Fock's levels is off by 0.30 Å² (2.0%), but that is too few to judge."], "members": [{"member": "NbF5", "BEB on Hartree–Fock's levels": 7.94, "BEB on G₀W₀'s levels": 9.51}, {"member": "NbF4Cl", "BEB on Hartree–Fock's levels": 9.35, "BEB on G₀W₀'s levels": 11.4}, {"member": "NbF3Cl2", "BEB on Hartree–Fock's levels": 11.3, "BEB on G₀W₀'s levels": 13.5}, {"member": "NbF2Cl3", "BEB on Hartree–Fock's levels": 13.5, "BEB on G₀W₀'s levels": 15.8}, {"member": "NbFCl4", "BEB on Hartree–Fock's levels": 15.8, "BEB on G₀W₀'s levels": 18.3}, {"member": "NbCl5", "BEB on Hartree–Fock's levels": 18.3, "BEB on G₀W₀'s levels": 21.2}], "agreement": {"BEB on G₀W₀'s levels against BEB on Hartree–Fock's levels": {"on_each_member's_sign": {"agree": 6, "disagree": 0}, "on_each_pair's_order": {"agree": 15, "disagree": 0}, "mean_difference": 2.25, "mean_absolute_difference_as_percent_of_the_mean_size": 17.7, "mean_absolute_difference_in_changes_between_members_as_percent_of_their_mean_size": 11.0}}}, {"quantity": "the mean static electronic polarisability, in Å³", "methods_and_checks": ["ωB97M-V without its VV10 term, in PySCF, with all electrons in x2c-TZVPPall and diffuse functions. The polarisability is the electronic part alone, from the dipole in small static fields. The check that follows covers only the members that are marked as within it. On 16 measured polarisabilities (of hydrides, halides, three metallocenes and OsO4), ωB97M-V is off by a mean of 0.31 Å³ (3.6%), which passes the limit of 6% that was set beforehand, as do its trends."], "members": [{"member": "NbF5", "ωB97M-V": 6.06}, {"member": "NbF4Cl", "ωB97M-V": 8.26}, {"member": "NbF3Cl2", "ωB97M-V": 10.6}, {"member": "NbF2Cl3", "ωB97M-V": 13.0}, {"member": "NbFCl4", "ωB97M-V": 15.3}, {"member": "NbCl5", "ωB97M-V": 17.8}]}]}